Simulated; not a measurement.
{"formula": "K3Th2PuSe6", "space_group": "C2/m", "property": "relaxed structure and formation energy", "method": {"name": "r²SCAN+rVV10", "program": "dft", "known_error": "On compounds of Pa to Cm in our tests, with or without rVV10, it missed over 50 measured formation enthalpies by 0.07 to 0.08 eV per atom and 147 volumes by 2.2% on average."}, "notes": ["A learned potential took the relaxation's first steps, and DFT finished it. No distortion of lower symmetry was looked for, except any that an order of spins or orbitals brings, so the crystal may be unstable against one.", "The values with spin–orbit coupling rest on a further run, with no atom moved and the spins started along c. All the others leave it out. With Pa to Cm we haven't tested the coupling's effect on the formation energy against measurement, and it can differ much between functionals and between programs.", "The hull is built from a list of measured and predicted phases of these elements, in the same method. Most of those were relaxed by a learned potential and then loosely by DFT, which in a few left the potential's cell as it was.", "In our tests the cohesive energies of Th to Cm missed by up to 1 eV per atom.", "The density takes Pu's mass number as 244.", "The states at the Fermi level are averaged over about 0.1 eV.", "A label such as K1 counts that element's sites, in the structure's order.", "The formation energy is relative to bcc K, fcc Th, distorted δ-Pu (not its usual form, antiferromagnetic in r²SCAN+rVV10, unlike the real metal) and trigonal Se.", "Our list of phases has no other structure of this formula, so none was compared.", "A partly filled 5f shell has several states in r²SCAN, and a calculation can end in one that is up to 0.1 eV per atom above the lowest, with another gap and another ranking of the magnetic orders. In our tests, r²SCAN's volumes for metals with moments on plutonium ran from 6% too small to 10% too large.", "The moments on plutonium are the spins alone, without the orbital moment, which opposes the spin and is usually as large or larger. The real moments on plutonium, and their order, may be quite different, and in many such metals they vanish. With five 5f electrons plutonium's real moment is about 1 μB at most, and with six it is zero, so a larger spin here doesn't mean a larger real moment.", "Thorium and plutonium have no stable isotopes, so this crystal is radioactive.", "DFT can miss strong correlation in the 5f bands of plutonium, so the real states at the Fermi level may be quite different.", "r²SCAN+rVV10 can give a metal moments that are too large, or that the real one lacks, and can choose the wrong order."], "values": {"formation_energy_eV_per_atom": -1.82, "energy_above_hull_meV_per_atom": 36, "cohesive_energy_eV_per_atom": 4.77, "band_gap_eV": 0.0, "states_at_fermi_level_per_eV_per_atom": 0.28, "unenhanced_sommerfeld_coefficient_mJ_per_K2_per_mol_of_atoms": 0.65, "density_g_per_cm3": 5.98, "volume_Å3_per_atom": 30.09, "magnetic_order": "antiferromagnetic", "kind_of_order_is_decided_in_this_method": true, "net_moment_μB_per_formula_unit": 0.0, "formation_energy_with_spin_orbit_eV_per_atom": -1.803, "band_gap_with_spin_orbit_eV": 0.0, "states_at_fermi_level_with_spin_orbit_per_eV_per_atom": 0.38, "dimensions_of_bonding": 3, "is_polar": false, "nearest_neighbours_Å": {"Th–Se": 2.95, "Pu–Se": 3.0, "K–Se": 3.25}, "neighbours": {"K1": "6 Se (2 at 3.25 and 4 at 3.29 Å) [KSe₆ octahedron, angles 81 to 99°]", "K2": "6 Se (2 at 3.26, 2 at 3.28 and 2 at 3.29 Å) [KSe₆ octahedron, angles 81 to 100°]", "Th": "6 Se at 2.95 Å [ThSe₆ octahedron]", "Pu": "6 Se at 3.00 Å [PuSe₆ octahedron]", "Se1": "2 Th at 2.95 Å, 1 Pu at 3.00 Å and 3 K (1 at 3.25 and 2 at 3.28 Å)", "Se2": "2 Th at 2.95 Å, 1 Pu at 3.00 Å and 3 K (1 at 3.26 and 2 at 3.29 Å)"}, "lowest_mixture_of_other_formulas": [{"formula": "K2ThSe3", "space_group": "C2/m", "share_of_atoms": 0.7, "formation_energy_eV_per_atom": -1.852, "structure_is_from": "Alexandria"}, {"formula": "ThPu5Se6", "space_group": "C2/m", "share_of_atoms": 0.2, "formation_energy_eV_per_atom": -1.892, "structure_is_from": "Alexandria"}, {"formula": "KTh2Se3", "space_group": "P6_3/mmc", "share_of_atoms": 0.1, "formation_energy_eV_per_atom": -1.817, "structure_is_by_analogy": true}], "energy_above_that_mixture_meV_per_atom": 36}, "structure": {"cell": {"a": 7.399, "b": 12.813, "c": 8.004, "beta": 107.92}, "sites": [["K", "2a", 0, 0, 0], ["K", "4g", 0, 0.335, 0], ["Th", "4h", 0, 0.1668, 0.5], ["Pu", "2d", 0, 0.5, 0.5], ["Se", "4i", 0.2339, 0, 0.7169], ["Se", "8j", 0.2417, 0.3307, 0.7173]], "relaxed_in": "r²SCAN+rVV10", "before_relaxation": {"source": "a calculated one from the Alexandria database", "space_group": "C2/m", "cell": {"a": 7.437, "b": 12.879, "c": 8.146, "beta": 107.71}, "sites": [["K", "2a", 0, 0, 0], ["K", "4g", 0, 0.3347, 0], ["Th", "4h", 0, 0.1668, 0.5], ["Pu", "2d", 0, 0.5, 0.5], ["Se", "4i", 0.2337, 0, 0.7128], ["Se", "8j", 0.2397, 0.3314, 0.7131]]}}, "notes_on_the_results": {"notes": ["Through its 6 Se, Th shares edges with 3 Th and 3 Pu. Through its 6 Se, Pu shares edges with 6 Th. That count leaves out K."]}, "run_times": {"relaxation_and_ground_state": ["The learned potential PET-OMat, first guess at the structure, which DFT may not use (12 atoms): 8 s on 4 vCPUs (Intel Xeon).", "r²SCAN+rVV10 single point (12 atoms, 3×3×3 k-mesh, spin-polarised): 81 s on 4 vCPUs (AMD EPYC).", "r²SCAN+rVV10 single point, 12 runs (spin-polarised): from 30 s (12 atoms, 100 k-points, light settings) to 7.3 min (24 atoms, 147 k-points) on 16 vCPUs, summing to 21 min.", "r²SCAN+rVV10 relaxation (12 atoms, 108 k-points, spin-polarised, 6 steps): 5.5 min on 16 vCPUs (Intel Xeon).", "r²SCAN+rVV10 single point with band energies (24 atoms, 147 k-points, bands at 108 k-points, spin-polarised): 8.1 min on 16 vCPUs (Intel Xeon).", "r²SCAN+rVV10 single point with density of states (24 atoms, 30 k-points, 240-point k-mesh for the density of states, spin-polarised): 56 s on 16 vCPUs (AMD EPYC).", "r²SCAN+rVV10+SOC single point with density of states (24 atoms, 30 k-points, 240-point k-mesh for the density of states): 38 min on 16 vCPUs (Intel Xeon).", "Together these used 20 vCPU-hours."]}}